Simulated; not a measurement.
{"formula": "Fe6Si", "space_group": "R-3m", "property": "magnetocrystalline anisotropy and orbital moments", "method": {"name": "r²SCAN with spin–orbit coupling, in the projected form, by second variation, summed by tetrahedra", "program": "dft", "known_error": "On 20 ferromagnetic metals in our tests, given their measured structures and orders, it had the measured easy direction for 16 and the anisotropy constant within a factor of two for 10, but another order can reverse its sign. r²SCAN has no unique form for spins that can tilt. On 60 random magnets with small cells, in the DFT code but with smearing, older PAW data and coarser k-meshes, the spin–orbit part in its multicollinear form, which we trust less, differed from the projected form's by a median of 21%, and had the other sign for 6. In the projected form, second variation came within 10% of self-consistent runs for 56 of the 58 of those that had both."}, "notes": ["Spin–orbit coupling is added to the collinear state by second variation. In r²SCAN the spin moments within atomic spheres are Fe1 2.71, Fe2 2.45, Fe3 2.68, Si −0.11 μB.", "The anisotropy is for 0 K, and includes the dipolar energy. We haven't tested the orbital moments against measurements.", "An element's sites are numbered as they come in the structure.", "The remaining notes are on the crystal's structure and ground state.", "r²SCAN puts the magnetic metals Cr, Fe and Co too low in energy beside many of their compounds, so one that has been made can seem unstable, most of all where that element is among its competing phases.", "r²SCAN can give a metal moments that are too large, or that the real one lacks, and can choose the wrong order."], "values": {"anisotropy_constant_MJ_per_m3": -0.27, "anisotropy_energy_meV_per_magnetic_atom": -0.023, "easy_plane_at_right_angles_to": "c", "direction_is_clear_of_the_k_point_error": true, "field_that_turns_it_out_of_the_plane_T": 0.32, "spin_magnetisation_T": 2.16, "orbital_moments_μB": {"spins along c": {"Fe1": 0.055, "Fe2": 0.064, "Fe3": 0.043, "Si": -0.002}, "spins along a": {"Fe1": 0.058, "Fe2": 0.062, "Fe3": 0.047, "Si": -0.002}}}, "structure": {"cell": {"a": 4.026, "c": 17.177}, "sites": [["Fe", "6c", 0, 0, 0.1437], ["Fe", "6c", 0, 0, 0.285], ["Fe", "6c", 0, 0, 0.4267], ["Si", "3a", 0, 0, 0]], "relaxed_in": "r²SCAN", "starting_structure": "a guess, made by putting other elements into another crystal's structure, and relaxing or resizing it with learned potentials"}, "ground_state": {"method": "r²SCAN", "program": "dft", "energy_above_hull_meV_per_atom": 3, "magnetic_order": "ferromagnetic"}, "notes_on_the_results": {"notes": ["The spins lie in the plane at right angles to c. Along c they cost 0.0230 meV per magnetic atom more, so K = −0.275 MJ/m³, to within about 0.029 from the k-points and how they are summed.", "In meV per magnetic atom, the energy along a less that along c is made of −0.0137 from spin–orbit coupling in second variation with smearing, −0.0048 from removing the smearing and −0.0044 from the dipolar fields between the atoms (without a sample's shape). Half the change in each element's spin–orbit energy is Fe −0.0132, Si +0.0008. That splits what two elements cause together equally between them, and would add up to the first part if second order were exact.", "Orbital moments are means over a site's atoms, projected on orthogonalised (Löwdin) atomic orbitals, in second variation, and positive where parallel to the atom's spin.", "As a magnet it has no easy axis, and so no magnetic hardness.", "The dipolar part is summed over the spin density of the run without spin–orbit coupling. It leaves out each atom's field on itself, taking an atom to be all the points that lie nearest to it.", "In its projected form, r²SCAN sees the spin density only along the direction that is being tested, so a tilt of the spins away from that direction has no exchange field.", "The finest k-mesh has 4,000 points. The directions' energies are summed on it by tetrahedra, which have no smearing but converge more slowly with the k-mesh. The density, the spin and orbital moments and the elements' shares have a Gaussian smearing of 0.1 eV. The PAW data and the cutoff, of 561 eV, are the defaults of the DFT code."]}, "run_times": {"this_property": ["r²SCAN single point (7 atoms, 500 k-points, spin-polarised): 16 s on 4 vCPUs (Intel Xeon).", "NumPy and SciPy, dipolar sum over the spin density: 4 s on 4 vCPUs (Intel Xeon).", "r²SCAN single point with force-theorem magnetic anisotropy, continued from the converged state (7 atoms, 500 k-points, 4,000-point k-mesh for the non-self-consistent bands, spin-polarised): 2.2 min on 4 vCPUs (Intel Xeon).", "Together these used 10 vCPU-minutes."]}}